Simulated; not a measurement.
{"formula": "VNi2Pt", "space_group": "I4/mmm", "property": "magnetocrystalline anisotropy and orbital moments", "method": {"name": "r²SCAN with spin–orbit coupling, in the projected form, by second variation, summed by tetrahedra", "program": "dft", "known_error": "On 20 ferromagnetic metals in our tests, given their measured structures and orders, it had the measured easy direction for 16 and the anisotropy constant within a factor of two for 10, but another order can reverse its sign. r²SCAN has no unique form for spins that can tilt. On 60 random magnets with small cells, in the DFT code but with smearing, older PAW data and coarser k-meshes, the spin–orbit part in its multicollinear form, which we trust less, differed from the projected form's by a median of 21%, and had the other sign for 6. In the projected form, second variation came within 10% of self-consistent runs for 56 of the 58 of those that had both."}, "notes": ["With so heavy an element, second variation can be a third off a self-consistent result.", "The anisotropy is for 0 K, and includes the dipolar energy. We haven't tested the orbital moments against measurements.", "The remaining notes are on the crystal's structure and ground state.", "r²SCAN can give a metal moments that are too large, or that the real one lacks, and can choose the wrong order."], "structure": {"cell": {"a": 3.645, "c": 7.371}, "sites": [["V", "2a", 0, 0, 0], ["Ni", "4d", 0, 0.5, 0.25], ["Pt", "2b", 0, 0, 0.5]], "relaxed_in": "r²SCAN", "starting_structure": "a calculated one from the Open Quantum Materials Database"}, "values": {"anisotropy_constant_MJ_per_m3": 0.45, "anisotropy_energy_meV_per_magnetic_atom": 0.14, "easy_axis": "[1 −1 0]", "hard_axis": "[110]", "direction_is_clear_of_the_k_point_error": true, "orbital_moments_μB": {"spins along [1 −1 0]": {"V": -0.005, "Pt": -0.012}, "spins along c": {"V": 0.027, "Pt": 0.001}}}, "ground_state": {"method": "r²SCAN", "program": "dft", "energy_above_hull_meV_per_atom": 41, "magnetic_order": "antiferromagnetic"}, "notes_on_the_results": {"notes": ["In the calculated order, spins are opposed in all of the V–V pairs at 3.64 Å and in half at 4.50 Å. The real crystal's pattern can be another.", "Spin–orbit coupling is added to the collinear state by second variation. In r²SCAN the spin moments within atomic spheres are V ±0.76 μB.", "The easiest direction is [1 −1 0]. Spins along c cost 0.136 meV per magnetic atom more, and along [110], the hardest, 0.218. The barrier between the first two is K = 0.45 MJ/m³, to within about 0.05 from the k-points and how they are summed. The order has less symmetry than the crystal, and this is for the domain whose spins are reversed by the shortest step along [1 −1 1] and kept by that along [111].", "In meV per magnetic atom, the energy along c less that along [1 −1 0] is made of +0.130 from spin–orbit coupling in second variation with smearing, +0.009 from removing the smearing and −0.002 from the dipolar fields between the atoms (without a sample's shape). Half the change in each element's spin–orbit energy is V +0.030, Ni −0.198, Pt +0.307. That splits what two elements cause together equally between them, and would add up to the first part if second order were exact.", "Orbital moments are means over a site's atoms, projected on orthogonalised (Löwdin) atomic orbitals, in second variation, and positive where parallel to the atom's spin.", "The dipolar part is summed over the spin density of the run without spin–orbit coupling. It leaves out each atom's field on itself, taking an atom to be all the points that lie nearest to it.", "In its projected form, r²SCAN sees the spin density only along the direction that is being tested, so a tilt of the spins away from that direction has no exchange field.", "The finest k-mesh has 4,000 points. The directions' energies are summed on it by tetrahedra, which have no smearing but converge more slowly with the k-mesh. The density, the spin and orbital moments and the elements' shares have a Gaussian smearing of 0.1 eV. The PAW data and the cutoff, of 627 eV, are the defaults of the DFT code.", "The remaining notes are on the crystal's structure and ground state.", "The crystal lies 41 meV per atom above another structure of this formula, one from Alexandria in space group I-4m2."]}, "run_times": {"this_property": ["r²SCAN single point (8 atoms, 500 k-points, spin-polarised): 59 s on 4 vCPUs (Intel Xeon).", "NumPy and SciPy, dipolar sum over the spin density: 6 s on 4 vCPUs (Intel Xeon).", "r²SCAN single point with force-theorem magnetic anisotropy, continued from the converged state (8 atoms, 500 k-points, 4,000-point k-mesh for the non-self-consistent bands, spin-polarised): 10 min on 4 vCPUs (Intel Xeon).", "Together these used 45 vCPU-minutes."]}}